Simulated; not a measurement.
{"formula": "Mg6CuAg5", "space_group": "Cmmm", "property": "relaxed structure and formation energy", "method": {"name": "r²SCAN", "program": "dft", "known_error": "On alloys and other crystals with few anions or none in our tests, it missed measured formation enthalpies by 0.05 eV per atom and volumes by 1.5% on average. Its competing phases and elements may have used any of our builds. Put on one zero, their energies agreed within 0.13 meV per atom in nine of ten, but about one magnetic run in fifty ended in another state."}, "notes": ["A learned potential took the relaxation's first steps, and DFT finished it. No distortion of lower symmetry was looked for, except any that an order of spins or orbitals brings, so the crystal may be unstable against one.", "The hull is built from a list of measured and predicted phases of these elements, in the same method. Most of those were relaxed by a learned potential and then loosely by DFT, which in a few left the potential's cell as it was.", "In our tests the cohesive energies of 22 transition metals missed by 0.4 eV per atom on average, and a compound carries its elements' errors in proportion.", "The states at the Fermi level are averaged over about 0.1 eV.", "A label such as Mg1 counts that element's sites, in the structure's order.", "The formation energy is relative to hcp Mg, fcc Cu and fcc Ag.", "Our list of phases has no other structure of this formula, so none was compared."], "values": {"formation_energy_eV_per_atom": -0.179, "energy_above_hull_meV_per_atom": 15, "cohesive_energy_eV_per_atom": 2.55, "band_gap_eV": 0.0, "states_at_fermi_level_per_eV_per_atom": 0.27, "unenhanced_sommerfeld_coefficient_mJ_per_K2_per_mol_of_atoms": 0.63, "density_g_per_cm3": 5.9, "volume_Å3_per_atom": 17.57, "magnetic_order": "none", "dimensions_of_bonding": 3, "is_polar": false, "nearest_neighbours_Å": {"Mg–Cu": 2.77, "Mg–Ag": 2.81}, "neighbours": {"Mg1": "2 Cu at 2.81 Å, 6 Ag (2 at 2.83, 2 at 2.87 and 2 at 2.89 Å) and 6 Mg (1 at 3.16, 4 at 3.24 and 1 at 3.37 Å)", "Mg2": "1 Cu at 2.77 Å, 7 Ag at 2.81 to 2.88 Å and 6 Mg at 3.21 to 3.36 Å", "Cu": "8 Mg (4 at 2.77 and 4 at 2.81 Å) and 6 Ag (2 at 3.27 and 4 at 3.30 Å)", "Ag1": "8 Mg (4 at 2.81 and 4 at 2.87 Å), 2 Cu at 3.27 Å and 4 Ag at 3.30 Å", "Ag2": "8 Mg (4 at 2.82, 2 at 2.83 and 2 at 2.85 Å), 4 Ag (2 at 3.24 and 2 at 3.27 Å) and 2 Cu at 3.30 Å", "Ag3": "8 Mg (4 at 2.85, 2 at 2.88 and 2 at 2.89 Å) and 6 Ag (2 at 3.24, 2 at 3.27 and 2 at 3.30 Å)"}, "lowest_mixture_of_other_formulas": [{"formula": "MgAg", "space_group": "Pm-3m", "share_of_atoms": 0.833, "formation_energy_eV_per_atom": -0.211, "structure_is_from": "the Materials Project"}, {"formula": "MgCu2", "space_group": "Fd-3m", "share_of_atoms": 0.083, "formation_energy_eV_per_atom": -0.126, "structure_is_from": "the Materials Project"}, {"formula": "Mg2Cu", "space_group": "Fddd", "share_of_atoms": 0.083, "formation_energy_eV_per_atom": -0.095, "structure_is_from": "the Materials Project"}], "energy_above_that_mixture_meV_per_atom": 15}, "structure": {"cell": {"a": 4.637, "b": 13.913, "c": 6.537}, "sites": [["Mg", "4k", 0, 0, 0.242], ["Mg", "8n", 0, 0.3374, 0.2458], ["Cu", "2b", 0.5, 0, 0], ["Ag", "2c", 0.5, 0, 0.5], ["Ag", "4i", 0, 0.1686, 0], ["Ag", "4j", 0, 0.1686, 0.5]], "relaxed_in": "r²SCAN", "before_relaxation": {"source": "a calculated one from the Alexandria database", "space_group": "P2/m", "cell": {"a": 4.647, "b": 6.739, "c": 7.296, "beta": 107.96}, "sites": [["Mg", "2i", 0, 0.2422, 0], ["Mg", "4o", 0.3371, 0.246, 0.6738], ["Cu", "1d", 0.5, 0, 0], ["Ag", "1e", 0.5, 0.5, 0], ["Ag", "2m", 0.1683, 0, 0.336], ["Ag", "2n", 0.1677, 0.5, 0.336]]}}, "notes_on_the_results": {"notes": ["The crystal's relaxation began in space group P2/m with 12 atoms in the primitive cell, and ended within 0.03 Å of the higher symmetry of space group Cmmm.", "The relaxed crystal is itself among the listed phases, one from Alexandria.", "No lower state came from starting with parallel spins."]}, "run_times": {"relaxation_and_ground_state": ["The learned potential PET-MAD, first guess at the structure, which DFT may not use (12 atoms): 9 s on 4 vCPUs (AMD EPYC).", "r²SCAN single point, 2 runs (12 atoms): 15 s (144 k-points, light settings) and 20 s (48 k-points, spin-polarised) on 4 vCPUs (AMD EPYC).", "r²SCAN single point, 2 runs (12 atoms, 144 k-points, spin-polarised, light settings): 10 s each on 16 vCPUs (AMD EPYC).", "r²SCAN relaxation, 2 runs (12 atoms): 38 s (440 k-points, 6 steps) and 49 s (200 k-points, 14 steps) on 16 vCPUs (AMD EPYC).", "r²SCAN single point with band energies (12 atoms, 192 k-points, bands at 320 k-points): 17 s on 16 vCPUs (AMD EPYC).", "Together these used 36 vCPU-minutes."]}}